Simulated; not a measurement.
{"formula": "CsErZnTe3", "space_group": "Cmcm", "property": "band gap", "method": {"name": "HSE06, without phonons or spin–orbit coupling, but for the values that name the coupling", "program": "our DFT code", "known_error": "In our tests on six semiconductors with 4f electrons in the core, HSE06's gap was narrower than the measured one, mostly an edge of absorption, by 0.35 eV on average and by up to 0.6."}, "notes": ["Real 4f levels can lie within the gap, and absorb light below it.", "Coordinates of k are in the reciprocal axes of the conventional cell.", "The remaining notes are on the crystal's structure and ground state.", "Er is calculated as trivalent, with its 4f electrons held in the core, so their moment and levels are left out. Its PAW file is pslibrary's, regenerated with an added f projector that was set by agreement with VASP.", "The ground state's values with spin–orbit coupling are our DFT code's without it, plus the changes that VASP finds in r²SCAN, since our DFT code can't add it with our PAW files that hold 4f electrons in the core."], "caution": "The crystal's structure or ground state is in some doubt; see the notes after the results.", "values": {"band_gap_eV": 2.08, "gap_type": "indirect, but nearly direct", "valence_top_at": "Γ", "conduction_bottom_at": "zone-boundary point k = (0, 1, 0)", "least_direct_gap_eV": 2.1, "least_direct_gap_at": "Γ", "band_gap_with_spin_orbit_eV": 1.85, "least_direct_gap_with_spin_orbit_eV": 1.87}, "measured": ["Measured: band gap 2.12 eV (orthorhombic, approximate).", "Measured: band gap 2.12 eV (approximate value)."], "structure": {"cell": {"a": 4.353, "b": 16.746, "c": 11.537}, "sites": [["Cs", "4c", 0, 0.2552, 0.25], ["Er", "4a", 0, 0, 0], ["Zn", "4c", 0, 0.5402, 0.25], ["Te", "4c", 0, 0.942, 0.25], ["Te", "8f", 0, 0.3779, 0.5555]], "relaxed_in": "r²SCAN+rVV10", "starting_structure": "a measured one from the Crystallography Open Database"}, "ground_state": {"method": "r²SCAN+rVV10", "program": "our DFT code", "energy_above_hull_meV_per_atom": 0, "band_gap_eV": 1.71, "band_gap_with_spin_orbit_eV": 1.48, "magnetic_order_without_4f_moments": "none"}, "notes_on_the_results": {"notes": ["The gap with spin–orbit coupling is HSE06's, less the 0.23 eV that the coupling takes from the gap in VASP's r²SCAN on this structure. That is only an estimate, and may be too wide, since VASP's band edges weren't searched for. The least direct gap with it is estimated in the same way. The coupling can't be added in our DFT code, since our PAW files with 4f electrons in the core are only scalar-relativistic.", "The remaining notes are on the crystal's structure and ground state.", "The ground state's band edges weren't searched for again with spin–orbit coupling, so its gap with that may be too wide."]}, "run_times": {"this_property": ["Our DFT code, HSE06 single point with band energies (12 atoms, 24 k-points, bands at 3 k-points): 99 s on 16 vCPUs (AMD EPYC)."]}}